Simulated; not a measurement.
{"formula": "MgHg3Se4", "space_group": "P-43m", "property": "point defect", "of": {"defect": "Se vacancy"}, "method": {"name": "HSE06 supercell at one k-point, with the atoms held where r²SCAN+rVV10 left them after a search in PBEsol, and corrected for its size", "program": "VASP 6.6.1, with our DFT code for the band gap and the permittivities, and pydefect 0.10.1 for the correction", "known_error": "Seven anion vacancies' levels were 0.5 eV from measured ones on average."}, "notes": ["A shallow level's depth isn't the hybrid's own, since the model takes its mass and permittivity from the study in r²SCAN.", "The remaining notes are on the crystal's structure and ground state.", "The ground state's two gaps alone don't show whether spin–orbit coupling has inverted the bands."], "caution": "Some of these results are doubtful; see the notes after them.", "structure": {"cell": {"a": 6.089}, "sites": [["Mg", "1a", 0, 0, 0], ["Hg", "3c", 0, 0.5, 0.5], ["Se", "4e", 0.2437, 0.2437, 0.2437]], "relaxed_in": "r²SCAN+rVV10", "starting_structure": "a calculated one, made by putting other elements into a structure from the Materials Project or the Crystallography Open Database and relaxing it with the learned potential PET-OMat"}, "values": {"host_band_gap_eV": 0.77, "stable_charges": [2, 1, 0], "further_charges_may_be_stable": true, "transition_levels": [{"charges": "+2/+1", "above_valence_band_eV": 0.75, "below_conduction_band_eV": 0.01, "kind": "shallow donor"}, {"charges": "+1/0", "above_valence_band_eV": 0.77, "below_conduction_band_eV": 0.0, "kind": "shallow donor"}]}, "ground_state": {"method": "r²SCAN+rVV10", "program": "our DFT code", "energy_above_hull_meV_per_atom": 37, "magnetic_order": "none"}, "notes_on_the_results": {"notes": ["Charges from +2 to 0 were calculated, in a supercell of 48 atoms whose images lie 10.5 Å apart. There, at one mean-value k-point, away from Γ, VASP relaxed eight defect structures with PBEsol, and then, with r²SCAN+rVV10, the best at each charge that the defect held. A relaxation stops, often at its first step in the second functional, once it is predicted to gain under 4 meV more in the first or 8 meV in the second, and that gain is counted. One that runs out of steps may have up to 50 meV left. The size correction (after Kumagai and Oba) uses a static permittivity of 18.2, from our DFT code's perturbation theory with r²SCAN. That functional gives this crystal a direct gap of only 0.33 eV, so the permittivity is a rough one, from a coarse k-mesh that avoids the points of high symmetry.", "VASP then ran HSE06 on three of the defect's structures and on the perfect cell, with the atoms held. Those are the states that were stable in r²SCAN or might become so, and the hybrid hasn't tested any other charge. The valence-band top is the perfect cell's highest level, moved by r²SCAN's step from its k-point to the true top, and the gap of 0.8 eV is HSE06's by our DFT code. These values leave out spin–orbit coupling, which narrows the ground state's gap by 0.10 eV.", "As the Fermi level rises through the gap, the defect's charge goes from +2 to +1, then 0. (+2/+1) is shallow: no deeper state of its electron was found, and a hydrogen-like model with a calculated band mass of 0.072 free-electron masses binds it by roughly 0.012 eV. (+1/0) is shallow: no deeper state of its electron was found, and a hydrogen-like model with a calculated band mass of 0.072 free-electron masses binds it by under 0.01 eV. No negative state was found to be stable in the gap.", "Counting from the valence-band top, the study from r²SCAN+rVV10's energies, in the same gap, has (+2/0) at 0.67 eV.", "At a charge of +2, its nearest Mg (at first 2.57 Å away) moves about 0.65 Å outwards, and its 3 nearest Hg (at first 2.66 Å away) move about 0.65 Å outwards.", "No run was made at a negative charge, since the search stops where PBEsol shows no level of the defect's own for more electrons, so such a state isn't ruled out.", "With so narrow a gap in r²SCAN the bands are far from parabolic, so the band mass is rough, and so is a shallow level's depth.", "Another form of this crystal is 1 meV per atom lower, so this one may be unstable to a distortion that this supercell can't hold.", "The remaining notes are on the crystal's structure and ground state.", "In r²SCAN+rVV10, a gap as narrow as this crystal's is often half the real one, or less."]}, "run_times": {"this_property": ["Our DFT code, r²SCAN single point, 2 runs (8 atoms): 5 s (54 k-points) and 7 s (256 k-points) on 4 vCPUs (AMD EPYC).", "Our DFT code, r²SCAN single point with band energies, 3 runs (8 atoms, 5×5×5 k-mesh): from 6 s (bands at 2 k-points) to 10 s (bands at 36 k-points) on 4 vCPUs (AMD EPYC), summing to 25 s.", "Our DFT code, HSE06 single point with band energies (8 atoms, 5×5×5 k-mesh, bands at 1 k-point): 47 s on 16 vCPUs (AMD EPYC).", "Our DFT code, r²SCAN single point with band energies (8 atoms, 5×5×5 k-mesh, bands at 4 k-points): 7 s on 4 vCPUs (AMD EPYC).", "Our DFT code, r²SCAN DFPT permittivity and Born charges with their ground state (8 atoms, 32 k-points): 3.6 min on 4 vCPUs (AMD EPYC).", "Our DFT code, r²SCAN DFPT Γ-point phonons with their ground state (8 atoms, 32 k-points): 11 min on 4 vCPUs (AMD EPYC).", "pydefect, finite-size charge corrections, 9 runs: 2 to 3 s each on 4 vCPUs (AMD EPYC), summing to 23 s.", "Its runs, timed or not, include those on the perfect crystal, and the semilocal search for the defect's structures."]}}